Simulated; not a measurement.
{"material": "amorphous SiO₂/largely crystalline HfO₂ with an oxide layer of 50% Al and 50% Dy", "family": "dipole layers between amorphous silica and largely crystalline hafnia", "design": {"dopant": "Al", "codopant": "Dy", "share": 50}, "added_cations_1e14_per_cm2": {"Al": 3.63, "Dy": 3.63}, "method": "Learned potentials made this structure. NEP89 quenched the two films, and PET-MAD relaxed them, and then, with every mass set to 25 u, melted the middle of the stack at 5000 K, held it at 3200 K for 4.5 ps, cooled it to 1400 K in 9 ps and then to 100 K, and relaxed it. r²SCAN in our DFT code at 500 eV (PAW, Γ point, dipole correction) then relaxed it for up to 12 steps, towards 0.12 eV/Å. Atoms tagged 0 stayed where the potentials put them, and those tagged 2 moved as one body. The undoped stacks' and crystalline oxides' values were calculated beforehand in our DFT code, with the same PAW files. A threshold shift is the vacuum step of a blank, which is the same stack with a layer of HfO₂, less this stack's. The learned potential is poor for open 4f shells, so it melted Y in place of Dy, and only the DFT relaxation tells the two apart. There Dy is trivalent, with its 4f electrons held in the core, so their levels are left out of the gap.", "check_against_measurements": "This method missed its check: for six elements, differences between mean shifts were 0.32 V off, where 0.25 was allowed and predicting no change gives 0.44. That supports a large change's direction, and not its size. The other quantities are unchecked. Measured with Al alone, in other stacks: +40 mV for each 10¹⁴/cm² (Suarez-Segovia et al., IEEE Electron Device Letters), and +0.12 V for 0.56 nm of its oxide (Zheng et al., IEEE Transactions on Electron Devices, 2022). Measured with Dy alone, in other stacks: about −0.25 V from a 1 nm cap, of which an unknown share reached the interface (Van Elshocht et al., Journal of Vacuum Science and Technology B 27, 209, 2009).", "limits": "There is no silicon channel, gate metal or fixed charge, and the layer was put at the interface by hand. The potentials have no explicit long-range electrostatics. PET-MAD's energies favour large dipoles more than r²SCAN's do, so it probably exaggerates differences between layers. The slab's free faces can set its gap. The melt's height is fixed by an assumed volume for each oxide, which the added thickness mostly repeats.", "note": "This is one small glass. Its step scatters from glass to glass by 0.6 to 1.2 V, depending on the layer, so only the mean of many is a prediction. A state's shares are as our DFT code divides it among the atoms, and another division would give other shares.", "caution": "Some of these results are doubtful; see the notes after them.", "zero_of_the_shifts": "The blank only adds HfO₂ to HfO₂, which should shift nothing, yet its vacuum step lies 0.26 ± 0.05 V from that of the stack with no layer, for an unknown cause. So the zero of these shifts is unsure by about that much, and those from the blank were mostly more negative than the measured ones. This layer's mean shift is negative from the blank and positive from the stack with no layer, so the calculation doesn't show which way it moves a threshold.", "threshold_shift_of_all_cells_V": {"mean": -0.203, "standard_error": 0.077, "cells": 127, "mean_from_the_stack_with_no_layer": 0.067}, "r2SCAN": {"vacuum_step_hafnia_less_silica_eV": -1.235, "slab_gap_eV": 4.544, "highest_filled_state_shares": {"O": 0.95, "Si": 0.0, "Hf": 0.04, "Dy": 0.0, "Al": 0.0}, "lowest_empty_state_shares": {"O": 0.4, "Si": 0.0, "Hf": 0.6, "Dy": 0.0, "Al": 0.0}, "threshold_shift_V": -0.116, "largest_force_left_eV_per_angstrom": 0.095, "dopants": {"Al": {"effective_coordination_number": 4.29, "oxygen_bond_angstrom": 1.817, "share_of_its_oxygens_on_Si": 0.35, "share_of_its_oxygens_on_Hf": 0.53}, "Dy": {"effective_coordination_number": 5.62, "oxygen_bond_angstrom": 2.267, "share_of_its_oxygens_on_Si": 0.16, "share_of_its_oxygens_on_Hf": 0.84}}, "Si_O_Si_bridges": 43, "oxygens_on_one_Si": 10, "O_O_bonds": 0}, "structure_from_the_learned_potentials": {"cell_angstrom": [10.5, 10.5, 29.0], "elements": "O O O O Si O O Si O Si O Si O O O O O Si Si O O Si Si Si O Si O O O Si O O O Si Si O O O Si O Si O O Si O Si O O Si O O O O O Si O O O O O O Si O Si Si O O O Si O O Si O O Hf O O O O O Hf O Hf Hf O O O Hf Hf O Hf Hf O O Hf Hf O O O O O O O O O Hf O O Hf Hf O O O O O O O Hf O O O Hf Hf Hf O Hf Hf O O O Hf O O O Hf O O O Hf O Hf O Hf O O O O O Dy O Dy O Dy Al O O Al O Dy Al Al O O O", "tags": "11101010110011101010101001111111010100000111000000000001100111001111000111221212221211212222211111112212122121221211212111211122221221122111212211111111111111111111", "positions_angstrom": [[2.832, 5.77, 11.694], [6.787, 1.348, 12.219], [9.421, 1.908, 12.222], [5.884, 2.443, 5.682], [0.426, 1.516, 11.649], [0.564, 1.267, 5.598], [7.843, 3.831, 12.076], [8.22, 1.629, 8.483], [9.591, 6.466, 9.183], [4.072, 5.5, 10.644], [4.979, 0.571, 7.448], [3.121, 4.092, 7.865], [5.851, 10.295, 14.115], [0.069, 8.856, 9.868], [0.934, 7.712, 12.213], [8.508, 2.124, 5.443], [6.47, 9.214, 11.847], [9.2, 8.319, 6.06], [0.385, 7.581, 8.86], [8.0, 7.351, 5.454], [5.407, 0.719, 10.04], [5.835, 0.018, 8.701], [5.865, 0.032, 12.561], [1.862, 1.843, 8.96], [3.276, 1.653, 5.814], [4.395, 8.08, 9.124], [8.19, 2.039, 10.025], [3.425, 4.806, 9.3], [0.247, 5.227, 11.805], [1.348, 6.261, 11.309], [7.167, 6.648, 12.316], [1.484, 6.747, 9.761], [7.012, 6.582, 7.731], [7.535, 8.023, 11.63], [3.934, 6.487, 6.352], [3.497, 9.329, 9.811], [9.583, 1.3, 7.679], [5.411, 6.386, 5.658], [4.66, 1.943, 6.632], [0.157, 7.94, 5.41], [6.974, 6.236, 6.13], [4.249, 0.154, 12.125], [3.025, 1.501, 10.048], [7.944, 2.298, 11.611], [1.915, 0.639, 7.868], [9.534, 1.0, 6.076], [1.792, 3.168, 7.997], [2.84, 7.321, 5.493], [8.152, 7.243, 8.691], [7.395, 0.229, 8.294], [2.162, 9.77, 5.607], [4.149, 7.168, 7.794], [7.429, 4.682, 5.811], [3.195, 5.057, 6.577], [1.643, 8.293, 5.99], [1.46, 4.825, 14.367], [4.63, 6.994, 10.271], [9.048, 9.944, 5.809], [7.467, 2.858, 7.724], [7.585, 7.891, 10.002], [5.239, 4.713, 11.372], [5.817, 3.975, 15.557], [4.41, 3.12, 7.722], [1.981, 0.748, 6.223], [3.92, 0.252, 10.542], [0.599, 1.825, 10.038], [5.69, 8.923, 8.666], [1.209, 2.506, 12.646], [7.337, 3.072, 6.116], [9.196, 7.953, 7.663], [1.437, 8.235, 7.587], [10.498, 8.95, 11.482], [7.032, 4.422, 16.63], [7.642, 0.132, 16.239], [2.261, 0.59, 23.162], [0.509, 6.989, 23.586], [1.746, 1.194, 16.947], [2.265, 9.837, 21.577], [5.978, 1.408, 18.457], [5.762, 9.844, 21.574], [9.26, 0.592, 23.16], [5.762, 7.317, 21.775], [0.516, 2.225, 18.22], [5.761, 0.594, 23.158], [2.424, 6.287, 17.854], [2.009, 3.763, 17.596], [5.761, 2.067, 21.768], [7.263, 7.545, 18.204], [7.513, 8.431, 22.058], [7.512, 4.549, 23.531], [5.761, 5.844, 23.162], [0.513, 3.177, 22.06], [4.013, 4.548, 23.534], [0.875, 0.6, 19.498], [0.512, 7.207, 14.428], [8.99, 5.22, 16.055], [4.279, 0.239, 16.291], [3.88, 8.768, 20.031], [0.614, 3.368, 19.912], [9.259, 1.168, 18.354], [0.512, 4.547, 23.531], [9.262, 7.312, 21.765], [5.923, 2.319, 15.808], [7.515, 6.991, 23.584], [7.618, 3.459, 19.781], [7.512, 3.181, 22.057], [2.262, 7.31, 21.771], [7.609, 9.094, 19.698], [4.011, 8.429, 22.061], [3.991, 7.491, 18.485], [7.512, 9.799, 23.532], [0.51, 9.796, 23.528], [5.594, 6.421, 17.885], [2.262, 2.06, 21.77], [9.438, 3.547, 15.08], [3.892, 3.414, 19.679], [4.01, 6.99, 23.59], [2.427, 5.287, 16.006], [9.263, 2.063, 21.77], [0.561, 8.618, 19.927], [9.096, 6.356, 17.986], [9.124, 4.885, 19.484], [4.011, 3.18, 22.059], [0.507, 7.316, 18.176], [0.389, 6.198, 16.335], [2.311, 4.77, 19.457], [2.261, 5.84, 23.163], [5.761, 4.595, 21.576], [4.011, 1.74, 23.586], [4.013, 9.798, 23.535], [10.437, 3.956, 13.35], [7.511, 1.741, 23.583], [9.259, 9.84, 21.574], [9.019, 8.64, 12.065], [5.464, 10.284, 19.468], [9.263, 4.59, 21.573], [0.512, 1.738, 23.589], [9.511, 3.766, 17.734], [9.567, 10.034, 19.467], [9.672, 8.97, 17.748], [9.261, 5.843, 23.157], [7.82, 7.736, 16.277], [0.513, 8.426, 22.057], [2.264, 4.589, 21.578], [0.524, 5.92, 19.591], [7.48, 6.134, 19.747], [6.122, 4.586, 14.136], [9.461, 5.978, 14.223], [7.7, 2.27, 17.408], [10.327, 8.918, 15.157], [2.37, 9.826, 16.049], [2.252, 8.84, 17.982], [5.761, 4.778, 19.403], [8.777, 9.21, 16.142], [0.602, 10.392, 11.923], [3.898, 6.055, 19.86], [2.257, 9.922, 19.661], [2.401, 7.314, 15.249], [3.83, 2.045, 17.611], [5.943, 0.47, 15.658], [6.57, 5.002, 12.475], [5.556, 8.889, 18.08], [4.289, 4.325, 16.115], [3.61, 0.563, 19.233]]}, "structure_after_r2SCAN": {"cell_angstrom": [10.5, 10.5, 29.0], "elements": "O O O O Si O O Si O Si O Si O O O O O Si Si O O Si Si Si O Si O O O Si O O O Si Si O O O Si O Si O O Si O Si O O Si O O O O O Si O O O O O O Si O Si Si O O O Si O O Si O O Hf O O O O O Hf O Hf Hf O O O Hf Hf O Hf Hf O O Hf Hf O O O O O O O O O Hf O O Hf Hf O O O O O O O Hf O O O Hf Hf Hf O Hf Hf O O O Hf O O O Hf O O O Hf O Hf O Hf O O O O O Dy O Dy O Dy Al O O Al O Dy Al Al O O O", "tags": "11101010110011101010101001111111010100000111000000000001100111001111000111221212221211212222211111112212122121221211212111211122221221122111212211111111111111111111", "positions_angstrom": [[2.855, 5.788, 11.647], [6.79, 1.385, 12.219], [9.435, 1.881, 12.208], [5.884, 2.443, 5.682], [0.438, 1.495, 11.626], [0.564, 1.267, 5.598], [7.879, 3.845, 12.0], [8.22, 1.629, 8.483], [9.561, 6.461, 9.193], [4.101, 5.509, 10.614], [4.979, 0.571, 7.448], [3.121, 4.092, 7.865], [5.934, 10.25, 14.084], [0.072, 8.868, 9.783], [0.947, 7.692, 12.054], [8.508, 2.124, 5.443], [6.48, 9.254, 11.779], [9.2, 8.319, 6.06], [0.362, 7.571, 8.808], [8.0, 7.351, 5.454], [5.406, 0.722, 10.038], [5.835, 0.018, 8.701], [5.892, 0.05, 12.539], [1.862, 1.843, 8.96], [3.276, 1.653, 5.814], [4.383, 8.09, 9.118], [8.206, 2.022, 10.021], [3.435, 4.807, 9.29], [0.334, 5.121, 11.712], [1.367, 6.211, 11.202], [7.271, 6.692, 12.174], [1.468, 6.697, 9.661], [7.012, 6.582, 7.731], [7.578, 8.103, 11.553], [3.934, 6.487, 6.352], [3.489, 9.332, 9.83], [9.583, 1.3, 7.679], [5.411, 6.386, 5.658], [4.66, 1.943, 6.632], [0.157, 7.94, 5.41], [6.974, 6.236, 6.13], [4.268, 0.177, 12.127], [3.026, 1.505, 10.047], [7.966, 2.304, 11.596], [1.915, 0.639, 7.868], [9.534, 1.0, 6.076], [1.792, 3.168, 7.997], [2.84, 7.321, 5.493], [8.152, 7.243, 8.691], [7.395, 0.229, 8.294], [2.162, 9.77, 5.607], [4.149, 7.168, 7.794], [7.429, 4.682, 5.811], [3.195, 5.057, 6.577], [1.643, 8.293, 5.99], [1.575, 4.514, 14.417], [4.65, 7.005, 10.256], [9.048, 9.944, 5.809], [7.467, 2.858, 7.724], [7.616, 8.028, 9.928], [5.282, 4.725, 11.315], [6.043, 4.144, 15.4], [4.41, 3.12, 7.722], [1.981, 0.748, 6.223], [3.921, 0.26, 10.544], [0.597, 1.836, 10.025], [5.667, 8.932, 8.651], [1.251, 2.415, 12.652], [7.337, 3.072, 6.116], [9.196, 7.953, 7.663], [1.437, 8.235, 7.587], [10.522, 8.957, 11.384], [7.199, 4.621, 16.525], [7.938, 0.292, 15.93], [2.592, 0.931, 22.865], [0.84, 7.33, 23.289], [1.997, 1.562, 16.679], [2.596, 10.178, 21.281], [6.334, 1.683, 18.084], [6.093, 10.185, 21.277], [9.591, 0.932, 22.863], [6.092, 7.658, 21.478], [0.796, 2.542, 18.008], [6.092, 0.935, 22.862], [2.74, 6.594, 17.522], [2.291, 4.031, 17.439], [6.092, 2.408, 21.472], [7.616, 7.834, 17.97], [7.843, 8.772, 21.761], [7.843, 4.889, 23.234], [6.092, 6.184, 22.866], [0.844, 3.517, 21.763], [4.344, 4.889, 23.238], [1.195, 0.9, 19.206], [0.738, 7.377, 14.247], [9.164, 5.516, 15.883], [4.496, 0.572, 16.122], [4.188, 9.063, 19.701], [0.873, 3.713, 19.656], [9.546, 1.461, 18.093], [0.842, 4.887, 23.234], [9.593, 7.653, 21.468], [6.256, 2.496, 15.459], [7.845, 7.332, 23.288], [7.952, 3.789, 19.568], [7.843, 3.522, 21.76], [2.592, 7.65, 21.475], [7.927, 9.378, 19.456], [4.341, 8.77, 21.765], [4.327, 7.797, 18.145], [7.843, 10.14, 23.236], [0.841, 10.137, 23.232], [5.947, 6.745, 17.591], [2.592, 2.4, 21.474], [9.311, 3.651, 14.974], [4.226, 3.73, 19.419], [4.34, 7.33, 23.293], [2.659, 5.387, 15.757], [9.594, 2.403, 21.474], [0.899, 8.941, 19.613], [9.41, 6.628, 17.763], [9.45, 5.16, 19.23], [4.342, 3.521, 21.763], [0.834, 7.6, 17.895], [0.639, 6.407, 16.105], [2.657, 5.116, 19.194], [2.592, 6.181, 22.867], [6.092, 4.936, 21.279], [4.342, 2.08, 23.289], [4.344, 10.139, 23.238], [10.512, 3.942, 13.331], [7.841, 2.082, 23.287], [9.59, 10.181, 21.278], [9.05, 8.723, 12.006], [5.804, 10.608, 19.155], [9.593, 4.93, 21.277], [0.842, 2.079, 23.292], [9.81, 4.064, 17.465], [9.872, 10.33, 19.176], [9.876, 9.203, 17.487], [9.592, 6.183, 22.86], [8.212, 7.819, 15.956], [0.843, 8.767, 21.76], [2.595, 4.929, 21.282], [0.871, 6.244, 19.317], [7.782, 6.452, 19.477], [6.264, 4.866, 14.028], [9.763, 6.026, 14.029], [8.114, 2.501, 16.882], [10.656, 9.139, 14.938], [2.581, 10.289, 15.77], [2.539, 9.162, 17.63], [6.11, 5.043, 19.062], [9.064, 9.376, 15.84], [0.654, 10.373, 11.849], [4.245, 6.373, 19.523], [2.585, 10.222, 19.37], [2.644, 7.198, 14.754], [4.124, 2.381, 17.399], [6.178, 0.644, 15.513], [6.656, 5.072, 12.34], [5.917, 9.216, 17.764], [4.528, 4.398, 16.012], [3.938, 0.874, 18.982]]}, "notes_on_the_results": {"known_limit": "Where our DFT code holds a lanthanide's 4f shell in the core, it uses pslibrary's PAW files with an added f projector. That projector was set by agreement with VASP, so a repeat in VASP isn't wholly independent. "}, "run_times": ["melt and quench of 2 cells with the learned potential PET-MAD, 64 runs (164 atoms): 2,225 to 6,183 s each on 4 vCPUs (AMD EPYC, Intel Xeon).", "r²SCAN relaxation in our DFT code, 128 runs (164 atoms): 113 to 864 s each on 16 vCPUs (AMD EPYC, Intel Xeon).", "HSE06 single point in our DFT code, 4 runs (164 atoms): 510 to 821 s each on 16 vCPUs (AMD EPYC, Intel Xeon)."]}